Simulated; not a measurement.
{"formula": "La4GaSiN", "space_group": "Cmcm", "property": "relaxed structure and formation energy", "method": {"name": "r²SCAN", "program": "dft", "known_error": "On alloys and other crystals with few anions or none in our tests, it missed measured formation enthalpies by 0.05 eV per atom and volumes by 1.5% on average. Its competing phases and elements may have used any of our builds. Put on one zero, their energies agreed within 0.13 meV per atom in nine of ten, but about one magnetic run in fifty ended in another state."}, "notes": ["A learned potential took the relaxation's first steps, and DFT finished it. No distortion of lower symmetry was looked for, except any that an order of spins or orbitals brings, so the crystal may be unstable against one.", "The hull is built from a list of measured and predicted phases of these elements, in the same method. Most of those were relaxed by a learned potential and then loosely by DFT, which in a few left the potential's cell as it was.", "The states at the Fermi level are averaged over about 0.1 eV.", "A label such as La1 counts that element's sites, in the structure's order.", "Our list of phases has no other structure of this formula, so none was compared."], "values": {"formation_energy_eV_per_atom": -0.847, "energy_above_hull_meV_per_atom": 76, "cohesive_energy_eV_per_atom": 4.85, "band_gap_eV": 0.0, "states_at_fermi_level_per_eV_per_atom": 0.49, "unenhanced_sommerfeld_coefficient_mJ_per_K2_per_mol_of_atoms": 1.16, "density_g_per_cm3": 5.67, "volume_Å3_per_atom": 27.94, "magnetic_order": "none", "dimensions_of_bonding": 3, "is_polar": false, "nearest_neighbours_Å": {"La–N": 2.47, "La–Si": 2.99, "La–Ga": 3.16}, "neighbours": {"La1": "3 Si (1 at 2.99 and 2 at 3.54 Å), 1 N at 3.30 Å, 2 Ga at 3.54 Å and 4 La at 3.84 Å", "La2": "1 N at 2.47 Å, 3 Ga (1 at 3.16 and 2 at 3.51 Å), 2 Si at 3.50 Å and 4 La at 3.73 Å", "La3": "2 N at 2.47 Å (180° apart), 2 Ga at 3.29 Å, 2 Si at 3.31 Å and 8 La at 3.45 to 3.84 Å", "Ga": "9 La at 3.16 to 3.54 Å", "Si": "9 La at 2.99 to 3.54 Å", "N": "6 La (5 at 2.47 and 1 at 3.30 Å) [NLa₅ square pyramid]"}, "lowest_mixture_of_other_formulas": [{"formula": "La3GaN", "space_group": "Pm-3m", "share_of_atoms": 0.536, "formation_energy_eV_per_atom": -0.955, "structure_is_by_analogy": true}, {"formula": "La4Si3", "space_group": "I-43d", "share_of_atoms": 0.25, "formation_energy_eV_per_atom": -0.762, "structure_is_by_analogy": true}, {"formula": "La2GaSi", "space_group": "P2_1/m", "share_of_atoms": 0.143, "formation_energy_eV_per_atom": -0.782, "structure_is_from": "Alexandria"}, {"formula": "LaN", "space_group": "I4mm", "share_of_atoms": 0.071, "formation_energy_eV_per_atom": -1.531, "structure_is_from": "our own calculations"}], "energy_above_that_mixture_meV_per_atom": 76}, "structure": {"cell": {"a": 6.909, "b": 16.365, "c": 6.92}, "sites": [["La", "4c", 0, 0.069, 0.25], ["La", "4c", 0, 0.4221, 0.25], ["La", "8d", 0.25, 0.25, 0], ["Ga", "4c", 0, 0.6153, 0.25], ["Si", "4c", 0, 0.8862, 0.25], ["N", "4c", 0, 0.2709, 0.25]], "relaxed_in": "r²SCAN", "before_relaxation": {"source": "a calculated one from the Alexandria database", "space_group": "Cmcm", "cell": {"a": 6.907, "b": 16.322, "c": 6.923}, "sites": [["La", "4c", 0, 0.0689, 0.25], ["La", "4c", 0, 0.4216, 0.25], ["La", "8d", 0.25, 0.25, 0], ["Ga", "4c", 0, 0.6153, 0.25], ["Si", "4c", 0, 0.8857, 0.25], ["N", "4c", 0, 0.2723, 0.25]]}}, "notes_on_the_results": {"notes": ["The formation energy is relative to double hcp La, α-Ga, diamond Si and N₂ molecules.", "The LaN in the mixture lies 12 meV per atom below a measured form, which is in space group Fm-3m (COD 1537959).", "No lower state came from starting with parallel spins."]}, "run_times": {"relaxation_and_ground_state": ["The learned potential PET-MAD, first guess at the structure, which DFT may not use (14 atoms): 12 s on 4 vCPUs (Intel Xeon).", "r²SCAN single point, 2 runs (14 atoms): 22 s (90 k-points, light settings) and 58 s (36 k-points, spin-polarised) on 4 vCPUs (Intel Xeon).", "r²SCAN single point, 3 runs (14 atoms): from 8 s to 15 s (both of those: 90 k-points, spin-polarised, light settings) on 16 vCPUs, summing to 32 s.", "r²SCAN relaxation (14 atoms, 120 k-points, 6 steps): 20 s on 16 vCPUs (Intel Xeon).", "r²SCAN single point with band energies (14 atoms, 120 k-points, bands at 128 k-points): 19 s on 16 vCPUs (AMD EPYC).", "Together these used 25 vCPU-minutes."]}}